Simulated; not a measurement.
{"formula": "Ca4Mn2O7", "space_group": "Cmce", "property": "lattice thermal conductivity", "of": {"temperature_K": 300}, "method": {"name": "the phonons' Boltzmann equation with three-phonon, four-phonon and isotope scattering but none by spins, and wave-like tunnelling between branches, on forces from r²SCAN+U", "program": "The DFT code, phono3py 4.13 and FourPhonon 1.3, with our own scripts for the force constants", "known_error": "In our test of r²SCAN near 300 K on 7 crystals with such strongly damped phonons, it was typically a factor of 1.4 from the measured value, and mostly too low. None of those was a metal or a magnet, or held hydrogen."}, "notes": ["The crystal is taken as perfectly ordered, and any mixing of its elements on one kind of site, as in a solid solution, would usually lower the conductivity, and greatly if their masses differ widely.", "The conductivity is a mean over directions, for the perfect lattice as it is at 0 K, whether or not that survives to this temperature.", "The force constants were fitted to the forces in 54 randomly displaced supercells, with Born charges found by perturbation theory with PBEsol+U, on the crystal as relaxed in that, with a U of 3.9 eV on Mn.", "The forces are those of the antiferromagnetic state that was calculated, at 0 K. Heat that the spins carry is left out, and so is their scattering of phonons. That scattering would lower the lattice's part, above all where the spins are disordered. In our test at 300 K, MnF₂, MnO and MnTe, and NiO and Fe₂O₃ with a U, came out at 0.7 to 1.4 times their measured conductivities, but Cr₂O₃ at 3.4 times.", "The strongest bonds set the cubic forces' share, which says little of a loosely held atom.", "The carriers' medians are weighted by the heat that each mode carries, and that of the free path needn't be the product of the other two. These medians follow whichever modes still carry the heat, so more scattering can raise them.", "Branches are counted from the lowest at each wavevector.", "The phonons' mesh has 210 wavevectors, and a listed mode's share of the heat is that of all its equivalent wavevectors together. The modes nearest Γ also stand for the longer waves that the mesh misses, so their shares, and those of the lowest frequencies, depend on the mesh.", "Tunnelling between branches is in the conductivity, and is left out of the shares of the heat and of the medians.", "The grains' walls are taken to scatter every phonon. The values by axis within one grain have the bulk crystal's tunnelling.", "An element's sites are numbered in the order in which the structure lists them.", "The heat capacity and the diffusivity too are the vibrations' alone.", "Wavevectors q are in the reciprocal axes of the conventional cell.", "The remaining notes are on the crystal's structure and ground state.", "In our tests on oxides, the gap in r²SCAN with a U missed measured ones by 0.5 eV on average, and was about as often too wide as too narrow.", "r²SCAN+U can choose the wrong magnetic order, or give one to a crystal that really has none."], "caution": "Some of these results are doubtful; see the notes after them.", "structure": {"cell": {"a": 12.224, "b": 5.266, "c": 10.055}, "sites": [["Ca", "16g", 0.1516, 0.2128, 0.1246], ["Mn", "8f", 0, 0.2297, 0.376], ["O", "4a", 0, 0, 0], ["O", "8f", 0, 0.0853, 0.6998], ["O", "16g", 0.1604, 0.2297, 0.3809]], "relaxed_in": "r²SCAN+U (U = 1.7 eV on Mn)", "starting_structure": "a calculated one from the Materials Project"}, "values": {"conductivity_W_per_m_K": 3.1, "conductivity_by_axis_W_per_m_K": {"a": 3.4, "b": 2.5, "c": 3.5}, "isotopically_pure_conductivity_W_per_m_K": 3.1, "conductivity_in_100_nm_grains_W_per_m_K": 2.4, "conductivity_by_axis_within_one_100_nm_grain_W_per_m_K": {"a": 2.9, "b": 2.0, "c": 2.5}, "frequency_below_which_heat_is_carried_in_100_nm_grains_cm-1": {"50%": 78, "90%": 396}, "percent_of_heat_by_the_lowest_three_branches_in_100_nm_grains": 58, "lattice_thermal_diffusivity_mm2_per_s": 1.2, "isochoric_heat_capacity_MJ_per_m3_K": 2.67, "heat_carriers": {"median_free_path_nm": 24, "median_speed_km_per_s": 4.1, "median_lifetime_ps": 5.4, "percent_of_heat_capacity_that_carries_half_the_heat": 0.33}, "frequency_below_which_heat_is_carried_cm-1": {"50%": 58, "90%": 308}, "percent_of_heat_by_frequency_cm-1": {"0 to 100": 72, "100 to 200": 11, "200 to 300": 7, "300 to 400": 4, "400 to 500": 2, "500 to 600": 4, "over 600": 1}, "percent_of_heat_by_branch": {"1": 22, "2": 33, "3": 14, "4": 2, "5": 2, "6": 1, "7 to 78": 26}, "modes_that_carry_the_most_heat": [{"branch": 2, "at": "q = (0, 0, 1/5)", "equivalent_wavevectors": 2, "frequency_cm-1": 31, "speed_km_per_s": 4.5, "lifetime_ps": 54, "percent_of_heat": 7.7}, {"branch": 1, "at": "q = (0, 0, 1/5)", "equivalent_wavevectors": 2, "frequency_cm-1": 28, "speed_km_per_s": 4.1, "lifetime_ps": 48, "percent_of_heat": 5.5}, {"branch": 2, "at": "q = (1/3, 0, 0)", "equivalent_wavevectors": 2, "frequency_cm-1": 41, "speed_km_per_s": 4.4, "lifetime_ps": 22, "percent_of_heat": 4.5}, {"branch": 1, "at": "q = (0, 1/7, 0)", "equivalent_wavevectors": 2, "frequency_cm-1": 38, "speed_km_per_s": 4.0, "lifetime_ps": 25, "percent_of_heat": 4.2}, {"branch": 2, "at": "q = (0, 1/7, 1/5)", "equivalent_wavevectors": 4, "frequency_cm-1": 50, "speed_km_per_s": 4.4, "lifetime_ps": 11, "percent_of_heat": 3.7}, {"branch": 3, "at": "q = (0, 1/7, 1/5)", "equivalent_wavevectors": 4, "frequency_cm-1": 73, "speed_km_per_s": 5.8, "lifetime_ps": 6.0, "percent_of_heat": 3.4}, {"branch": 2, "at": "q = (1/3, 1/7, 0)", "equivalent_wavevectors": 4, "frequency_cm-1": 56, "speed_km_per_s": 4.1, "lifetime_ps": 11, "percent_of_heat": 3.2}, {"branch": 2, "at": "q = (1/3, 0, 1/5)", "equivalent_wavevectors": 4, "frequency_cm-1": 50, "speed_km_per_s": 4.3, "lifetime_ps": 9.8, "percent_of_heat": 3.0}], "heat_capacity_weighted_anharmonic_linewidth_percent_of_frequency": 4.7, "cubic_forces_at_classical_thermal_displacements_percent_of_harmonic": 15, "four_phonon_percent_of_heat_carrying_phonons_scattering": 15, "tunnelling_percent_of_conductivity": 24}, "ground_state": {"method": "r²SCAN+U", "program": "dft", "energy_above_hull_meV_per_atom": 28, "magnetic_order": "antiferromagnetic"}, "notes_on_the_results": {"notes": ["The conductivity would be 18% higher without four-phonon scattering, and unchanged in the relaxation-time approximation.", "Our own correction for the longest sound waves, which phono3py's mesh samples poorly, gives 14% of the conductivity.", "Tunnelling isn't calculated again for the mean values without four-phonon scattering, with one isotope of each element and in grains, but is held at 0.76 W/(m K).", "By the fitted force constants, the lowest optical mode at Γ is 97 cm⁻¹, moving the atoms mostly along b, with 71% of its kinetic energy on Ca, 17% on O and 12% on Mn; and the lowest mode of the waves that double the cell, at q = (0, 0, 1/2), is 65 cm⁻¹, moving the atoms mostly along b, with 51% of its kinetic energy on Ca, 25% on Mn and 23% on O (13% on O3).", "At 300 K its phonons are strongly damped. Heat then also shifts their frequencies, which is left out, and can change the value by a third or more.", "A separate calculation of its harmonic spectrum, by frozen waves, found no imaginary mode at its own wavevectors."]}, "run_times": {"this_property": ["Drawing of randomly displaced supercells: 3 s on 4 vCPUs (AMD EPYC).", "r²SCAN+U single point, 58 runs (spin-polarised): from 19 s (104 atoms, 2 k-points) to 1.8 min (130 atoms, 6 k-points) on 16 vCPUs (AMD EPYC), summing to 44 min.", "PBEsol+U single point, 2 runs (26 atoms, 45 k-points, spin-polarised): 35 to 65 s each on 4 vCPUs (AMD EPYC).", "PBEsol+U single point (26 atoms, 144 k-points, spin-polarised): 36 s on 16 vCPUs (AMD EPYC).", "PBEsol+U search for the lowest filling of the orbitals (26 atoms, 12 k-points, spin-polarised, light settings): 29 s on 4 vCPUs (AMD EPYC).", "PBEsol+U relaxation (26 atoms, 45 k-points, spin-polarised, 6 steps): 28 s on 16 vCPUs (AMD EPYC).", "PBEsol+U single point with band energies, 3 runs (26 atoms, 144 k-points, spin-polarised): from 35 s (bands at 10 k-points) to 55 s (bands at 63 k-points) on 16 vCPUs (AMD EPYC), summing to 2.2 min.", "PBEsol+U DFPT permittivity and Born charges with their ground state (26 atoms, 75 k-points, 144-point k-mesh for the field's response in a reduced basis, spin-polarised): 7.5 min on 16 vCPUs (AMD EPYC).", "phono3py and FourPhonon, phonon Boltzmann transport with three-phonon scattering and randomly sampled four-phonon processes, after a fit of force constants to given forces (26 atoms, 210 three-phonon q-points): 4.0 min on 16 vCPUs (AMD EPYC).", "Together these used 16 vCPU-hours."]}}